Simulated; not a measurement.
{"formula": "Mo5As4", "space_group": "I4/m", "property": "phonon-limited electrical resistivity", "method": {"name": "Harmonic phonons and their coupling to the electrons by linear response in r²SCAN, without spin–orbit coupling, and then the Boltzmann equation, whose result our own script scales to the converged plasma energy", "program": "dft", "known_error": "In our tests it gave 0.35 to 1.6 times the measured resistivities of 37 compounds, and typically 0.85 times."}, "notes": ["The mesh of phonons stands for a supercell 17 Å wide. The electrons' smearing of 0.4 eV, with which the phonons were calculated, can hide a weak charge-density wave. For the sums over the Fermi surface, the phonons and their coupling were interpolated onto a much denser mesh.", "The resistivity that is given without an axis is the inverse of the conductivity's mean over directions, the mean free path is a mean too, and the plasma energy a root mean square.", "The mean free path isn't scaled to the converged plasma energy, and its convergence with the mesh for the Fermi surface wasn't checked. With an eighth of the points on the mesh for the Fermi surface, the resistivity comes out within 1%, and the wire's differs by under 1%. The full mesh's density of states is within 3% of the converged one. The phonons' own mesh wasn't refined.", "In our tests on 20 superconductors, λ in r²SCAN was typically 1.5 times the value inferred from experiment."], "caution": "The crystal's structure or ground state is in some doubt; see the notes after the results.", "values": {"resistivity_300K_microohm_cm": 46, "resistivity_by_axis_300K_microohm_cm": {"a": 83, "c": 24}, "resistivity_rise_300K_percent_per_K": 0.37, "resistivity_77K_microohm_cm": 6.1, "resistivity_of_8nm_wire_along_best_of_three_axes_300K_microohm_cm": 31, "current_weighted_mean_free_path_300K_nm": 4.6, "drude_lifetime_300K_fs": 9.4, "electronic_thermal_conductivity_by_wiedemann_franz_300K_W_per_m_K": 16, "plasma_energy_eV": 3.4, "plasma_energy_by_axis_eV": {"a": 2.4, "c": 4.7}, "root_mean_square_fermi_speed_1e6_m_per_s": 0.42, "states_of_both_spins_at_fermi_level_per_eV_per_atom": 0.41, "electron_phonon_coupling_lambda": 0.43, "transport_electron_phonon_coupling": 0.49, "phonon_energy_below_which_half_of_the_transport_coupling_lies_meV": 20, "phonon_energy_below_which_half_of_the_resistivity_at_77K_lies_meV": 17}, "structure": {"cell": {"a": 9.619, "c": 3.296}, "sites": [["Mo", "2a", 0, 0, 0], ["Mo", "8h", 0.2989, 0.38, 0], ["As", "8h", 0.0579, 0.2847, 0]], "relaxed_in": "r²SCAN", "starting_structure": "a calculated one from the Materials Project"}, "ground_state": {"method": "r²SCAN", "program": "dft", "energy_above_hull_meV_per_atom": 0, "magnetic_order": "none"}, "notes_on_the_results": {"notes": ["In μΩ cm, the resistivity is 1207 times the transport coupling, λ_tr, over the square of the plasma energy in eV, times 0.94 for how fully 300 K excites the phonons, and times 0.93 for the rest: the current favours the states that scatter least, and the bands change within kT of the Fermi level. The rise with temperature and the value at 77 K are by Ziman's formula, which at 77 K lay 10 to 80% above the full Boltzmann equation in our tests.", "The wire is a square one along c, the best of three directions at right angles, whose walls scatter every electron diffusely. Wires in other directions may differ: in our two tests on cubic metals, they gave up to 7% more in NiAl, and about twice as much in ReO₃.", "The remaining notes are on the crystal's structure and ground state.", "Learned potentials relaxed some other structures of this formula and put them higher, and DFT didn't calculate them, so one may still be lower."]}, "run_times": {"this_property": ["r²SCAN single point, 2 runs (9 atoms): 3 s (81 k-points) and 40 s (625 k-points) on 4 vCPUs.", "r²SCAN relaxation (9 atoms, 324 k-points, 4 steps): 13 s on 4 vCPUs (AMD EPYC 9R45).", "r²SCAN DFPT electron–phonon coupling with its ground state, Boltzmann resistivity and Eliashberg equations (9 atoms, 192 k-points, 24-point q-mesh, 3,000-point fine k- and q-mesh): 13 min on 60 vCPUs (Intel Xeon).", "Together these used 13 vCPU-hours."]}}